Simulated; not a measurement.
{"formula": "Ca3Cu2Sn4", "space_group": "C2/m", "property": "Mössbauer parameters", "of": {"nucleus": "119Sn"}, "method": {"name": "r²SCAN", "program": "dft", "known_error": "In our tests its isomer shifts missed 27 measured ones by 0.12 mm/s on average, and its splittings were typically a quarter off, and too large for tin(II)."}, "notes": ["The parameters are for atoms at rest. Velocities are for the γ ray of 23.87 keV. The splitting has the sign of eQVzz, for the excited level's tabulated quadrupole moment Q of −132 mb (Stone, IAEA, INDC(NDS)-0833, 2021). A site's number counts its element's sites in the structure's order.", "The isomer shift is against CaSnO₃ or SnO₂, from the density at the nucleus by a straight line that is fitted to the measured shifts of 27 sites. How well it ranks similar crystals hasn't been tested.", "Spin–orbit coupling is left out, which can move the gradients at and beside Sn. In our tests it moved some heavy elements' by next to nothing, and Bi's in Bi₂Se₃ by over half."], "structure": {"cell": {"a": 11.62, "b": 4.478, "c": 8.638, "beta": 101.87}, "sites": [["Ca", "2a", 0, 0, 0], ["Ca", "4i", 0.381, 0, 0.3036], ["Cu", "4i", 0.2908, 0, 0.6049], ["Sn", "4i", 0.089, 0, 0.3946], ["Sn", "4i", 0.294, 0, 0.916]], "relaxed_in": "r²SCAN", "starting_structure": "a calculated one from the Alexandria database"}, "values": {"sites": {"Sn1": {"isomer_shift_mm_per_s": 1.92, "quadrupole_splitting_mm_per_s": -1.26, "Vzz_1e21_V_per_m2": 15.1, "asymmetry": 0.22, "Vzz_axis": "at 66° to its shortest bond (to Cu)"}, "Sn2": {"isomer_shift_mm_per_s": 2.08, "quadrupole_splitting_mm_per_s": 1.6, "Vzz_1e21_V_per_m2": -19.2, "asymmetry": 0.23, "Vzz_axis": "at 47° to its shortest bond (to Cu)"}}, "mean_isomer_shift_mm_per_s": 2.0}, "ground_state": {"method": "r²SCAN", "program": "dft", "energy_above_hull_meV_per_atom": 11, "magnetic_order": "none"}, "notes_on_the_results": {"notes": ["By Löwdin's projections, Sn1's valence shell holds 1.49 s and 3.25 p electrons, of which the p orbital along the axis of Vzz holds 0.90 electrons, and the two across it 1.17 each on average; Sn2's valence shell holds 1.47 s and 3.06 p electrons, of which the p orbital along the axis of Vzz holds 1.24 electrons, and the two across it 0.91 each on average. These counts move charge from anions to cations, so they compare only between sites with like neighbours, and to about 0.03 electron. In our tests such counts followed large changes of a gradient, but not always those of about 10%. In a few test crystals an s electron was worth about +3.6 mm/s of shift, and a p electron −0.4."]}, "run_times": {"this_property": ["r²SCAN single point with electric field gradients, 2 runs (9 atoms): 20 s (800 k-points) and 48 s (1,920 k-points) on 16 vCPUs (AMD EPYC).", "r²SCAN single point (9 atoms, 450 k-points): 18 s on 16 vCPUs (AMD EPYC).", "Together these used 23 vCPU-minutes."]}}